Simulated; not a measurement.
{"series": "Bi through openings in monolayer 1H-WS₂", "what_changes": "the opening", "about": "These values are gathered from the members' own records, and the series may have further members that aren't given here. A pair of members is compared in the methods that have both. The methods disagree on it if two put it in opposite orders, each by more than any stated margin, and it's otherwise too close to tell if one is within that margin. Signs are counted likewise. A percentage is null where the mean size is within the margin. Agreement between methods doesn't show that they're right.", "quantities": [{"quantity": "the barrier for one neutral atom to pass through, from where it lands on the upper face (0 where it falls into the opening; a low one can hide a deep trap, as it leaves out the energy to get away), in eV", "methods_and_checks": ["Plane-wave PAW DFT in our DFT code, on a neutral, free-standing sheet. r²SCAN+rVV10 (in TaS₂ and NbS₂, rev-vdW-DF2) relaxed the minima and paths, which the learned potential PET-MAD-S 1.6 proposed, and the other functionals are single points at its structures. The barriers are unchecked, as we found no measured one for a metal's passage through a known opening. Against related measurements, mostly on supported sheets or bulk crystals, r²SCAN+rVV10 missed two of our marks. Taking a top under the free atom's energy plus 0.3 eV as passable, it gave 4 of 5 reported outcomes (3 of them inferred with DFT's help), but not the only one that was blocked, Au at bilayer silica. For K on graphene it gave a binding 46% (0.46 eV) stronger, and a height just over 7% lower, than those on graphite, against marks of 25% and 7%. It met our marks on 6 bond lengths in graphene's holes (1.2% off on average; 4 are EXAFS fits of N-doped carbon powders) and on adatoms' sites and magnetism (5 of 6 right, but not Co's site). The search can miss a lower path or minimum. A second one, with other random starts and twice the effort, moved 5 of 58 random cases' barriers by over 0.1 eV: one down by 0.4 eV (53%), and four up by 8 to 14%. Another learned potential led DFT to a barrier over 0.1 eV lower in 2 of 27 (by 4 to 5%), and to such a deeper minimum in 1 of 28 (by 7% of its binding). Cells about twice as large moved 10 barriers by 0.05 eV on average (1.5% of their mean, but 45% of the smallest), and their binding energies by up to 7%, though the cases that depend most on the k-mesh weren't among them. In 4 cases VASP, on the same structures, differed by up to 0.02 eV in the barrier (at most 8%) and up to 0.13 eV in the binding energy (29% of that one)."], "members": [{"member": "O in place of one S of the upper face", "note": "In r²SCAN+rVV10 the cell's moment is 3 μB at the upper landing and 1 at the top, so the barrier assumes that the spin changes freely on the way.", "r²SCAN+rVV10": 8.89, "HSE06+rVV10": 8.26, "rev-vdW-DF2": 8.48, "RPBE": 9.2}, {"member": "no defect", "note": "In r²SCAN+rVV10 the cell's moment is 3 μB at the upper landing and 1 at the top, so the barrier assumes that the spin changes freely on the way.", "r²SCAN+rVV10": 9.06, "HSE06+rVV10": 8.51, "rev-vdW-DF2": 8.56, "RPBE": 9.4}, {"member": "one S vacancy in the upper face", "r²SCAN+rVV10": 9.47, "HSE06+rVV10": 9.33, "rev-vdW-DF2": 9.24, "RPBE": 9.36}, {"member": "one W vacancy", "note": "A trap lies on the path, out of which the atom has to climb about 2.2 eV in r²SCAN+rVV10, more than the barrier from above. In r²SCAN+rVV10 the opening holds the atom 2.6 eV more tightly than the perfect sheet does, so getting away costs more than passing.", "r²SCAN+rVV10": 1.56, "HSE06+rVV10": 1.42, "rev-vdW-DF2": 1.41, "RPBE": 1.59}, {"member": "two S vacancies, one in each face and as close as they can be", "r²SCAN+rVV10": 5.33, "HSE06+rVV10": 4.91, "rev-vdW-DF2": 5.52, "RPBE": 5.98}, {"member": "two neighbouring S vacancies in the upper face", "r²SCAN+rVV10": 7.89, "HSE06+rVV10": 7.85, "rev-vdW-DF2": 7.71, "RPBE": 7.87}, {"member": "a vacancy of one W and three of its S neighbours (cut from the upper face)", "r²SCAN+rVV10": 1.88, "HSE06+rVV10": 1.92, "rev-vdW-DF2": 1.73, "RPBE": 1.66}, {"member": "two neighbouring empty S columns", "r²SCAN+rVV10": 4.63, "HSE06+rVV10": 4.2, "rev-vdW-DF2": 4.8, "RPBE": 5.28}, {"member": "a vacancy of one W and all its six S neighbours", "note": "From above the atom relaxes as far as it does from below, so no barrier was found on the way in. What holds it back is the depth of its minimum. In r²SCAN+rVV10 the opening holds the atom 6.2 eV more tightly than the perfect sheet does, so getting away costs more than passing. ", "r²SCAN+rVV10": 0.0}], "agreement": {"margin": 0.1, "all methods": {"on_each_member's_sign": {"agree": 8, "disagree": 0}, "on_each_pair's_order": {"agree": 25, "disagree": 0, "too_close_to_tell": 3}}, "HSE06+rVV10 against r²SCAN+rVV10": {"on_each_member's_sign": {"agree": 8, "disagree": 0}, "on_each_pair's_order": {"agree": 28, "disagree": 0}, "mean_difference": -0.289, "mean_absolute_difference_as_percent_of_the_mean_size": 4.9, "mean_absolute_difference_in_changes_between_members_as_percent_of_their_mean_size": 7.9}, "rev-vdW-DF2 against r²SCAN+rVV10": {"on_each_member's_sign": {"agree": 8, "disagree": 0}, "on_each_pair's_order": {"agree": 27, "disagree": 0, "too_close_to_tell": 1}, "mean_difference": -0.158, "mean_absolute_difference_as_percent_of_the_mean_size": 4.1, "mean_absolute_difference_in_changes_between_members_as_percent_of_their_mean_size": 7.5}, "RPBE against r²SCAN+rVV10": {"on_each_member's_sign": {"agree": 8, "disagree": 0}, "on_each_pair's_order": {"agree": 26, "disagree": 0, "too_close_to_tell": 2}, "mean_difference": 0.204, "mean_absolute_difference_as_percent_of_the_mean_size": 4.8, "mean_absolute_difference_in_changes_between_members_as_percent_of_their_mean_size": 10.6}}}, {"quantity": "the atom's binding energy in the deepest minimum that was found at the opening with the sheet's atoms in their places, from the free atom (positive where it binds), in eV", "methods_and_checks": ["Plane-wave PAW DFT in our DFT code, on a neutral, free-standing sheet. r²SCAN+rVV10 (in TaS₂ and NbS₂, rev-vdW-DF2) relaxed the minima and paths, which the learned potential PET-MAD-S 1.6 proposed, and the other functionals are single points at its structures. The barriers are unchecked, as we found no measured one for a metal's passage through a known opening. Against related measurements, mostly on supported sheets or bulk crystals, r²SCAN+rVV10 missed two of our marks. Taking a top under the free atom's energy plus 0.3 eV as passable, it gave 4 of 5 reported outcomes (3 of them inferred with DFT's help), but not the only one that was blocked, Au at bilayer silica. For K on graphene it gave a binding 46% (0.46 eV) stronger, and a height just over 7% lower, than those on graphite, against marks of 25% and 7%. It met our marks on 6 bond lengths in graphene's holes (1.2% off on average; 4 are EXAFS fits of N-doped carbon powders) and on adatoms' sites and magnetism (5 of 6 right, but not Co's site). The search can miss a lower path or minimum. A second one, with other random starts and twice the effort, moved 5 of 58 random cases' barriers by over 0.1 eV: one down by 0.4 eV (53%), and four up by 8 to 14%. Another learned potential led DFT to a barrier over 0.1 eV lower in 2 of 27 (by 4 to 5%), and to such a deeper minimum in 1 of 28 (by 7% of its binding). Cells about twice as large moved 10 barriers by 0.05 eV on average (1.5% of their mean, but 45% of the smallest), and their binding energies by up to 7%, though the cases that depend most on the k-mesh weren't among them. In 4 cases VASP, on the same structures, differed by up to 0.02 eV in the barrier (at most 8%) and up to 0.13 eV in the binding energy (29% of that one)."], "members": [{"member": "O in place of one S of the upper face", "r²SCAN+rVV10": 0.39, "HSE06+rVV10": 0.43, "rev-vdW-DF2": 0.44, "RPBE": -0.11}, {"member": "no defect", "r²SCAN+rVV10": 0.28, "HSE06+rVV10": 0.32, "rev-vdW-DF2": 0.33, "RPBE": -0.07}, {"member": "one S vacancy in the upper face", "r²SCAN+rVV10": 2.62, "HSE06+rVV10": 3.12, "rev-vdW-DF2": 2.81, "RPBE": 1.73}, {"member": "one W vacancy", "r²SCAN+rVV10": 2.9, "HSE06+rVV10": 3.88, "rev-vdW-DF2": 3.02, "RPBE": 1.83}, {"member": "two S vacancies, one in each face and as close as they can be", "note": "In r²SCAN+rVV10 a minimum with an atom of the sheet out of its place lies 0.32 eV deeper.", "r²SCAN+rVV10": 2.26, "HSE06+rVV10": 2.74, "rev-vdW-DF2": 2.46, "RPBE": 1.45}, {"member": "two neighbouring S vacancies in the upper face", "r²SCAN+rVV10": 2.75, "HSE06+rVV10": 3.26, "rev-vdW-DF2": 2.93, "RPBE": 1.87}, {"member": "a vacancy of one W and three of its S neighbours (cut from the upper face)", "r²SCAN+rVV10": 2.25, "HSE06+rVV10": 2.71, "rev-vdW-DF2": 2.51, "RPBE": 1.47}, {"member": "two neighbouring empty S columns", "note": "In r²SCAN+rVV10 a minimum with an atom of the sheet out of its place lies 0.27 eV deeper.", "r²SCAN+rVV10": 2.77, "HSE06+rVV10": 3.28, "rev-vdW-DF2": 2.94, "RPBE": 1.93}, {"member": "a vacancy of one W and all its six S neighbours", "r²SCAN+rVV10": 6.47, "HSE06+rVV10": 6.85, "rev-vdW-DF2": 6.76, "RPBE": 5.76}], "agreement": {"margin": 0.1, "all methods": {"on_each_member's_sign": {"agree": 7, "disagree": 1, "too_close_to_tell": 1}, "on_each_pair's_order": {"agree": 30, "disagree": 0, "too_close_to_tell": 6}}, "HSE06+rVV10 against r²SCAN+rVV10": {"on_each_member's_sign": {"agree": 9, "disagree": 0}, "on_each_pair's_order": {"agree": 34, "disagree": 0, "too_close_to_tell": 2}, "mean_difference": 0.433, "mean_absolute_difference_as_percent_of_the_mean_size": 17.2, "mean_absolute_difference_in_changes_between_members_as_percent_of_their_mean_size": 16.2}, "rev-vdW-DF2 against r²SCAN+rVV10": {"on_each_member's_sign": {"agree": 9, "disagree": 0}, "on_each_pair's_order": {"agree": 32, "disagree": 0, "too_close_to_tell": 4}, "mean_difference": 0.168, "mean_absolute_difference_as_percent_of_the_mean_size": 6.7, "mean_absolute_difference_in_changes_between_members_as_percent_of_their_mean_size": 5.2}, "RPBE against r²SCAN+rVV10": {"on_each_member's_sign": {"agree": 7, "disagree": 1, "too_close_to_tell": 1}, "on_each_pair's_order": {"agree": 30, "disagree": 0, "too_close_to_tell": 6}, "mean_difference": -0.759, "mean_absolute_difference_as_percent_of_the_mean_size": 30.1, "mean_absolute_difference_in_changes_between_members_as_percent_of_their_mean_size": 13.2}}}]}